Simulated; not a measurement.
{"formula": "BaAlPaO5", "space_group": "C2/c", "property": "spin–orbit splittings at the band edges", "method": {"name": "r²SCAN with spin–orbit coupling", "program": "dft", "known_error": "In our tests on 11 semiconductors with no atom heavier than tellurium, r²SCAN's split-off energies were typically 5% under the measured ones (in Carrier and Wei, arXiv:cond-mat/0403409), while its gaps are usually too narrow, and its spin splittings have had only one test against measurement (Sakano et al., arXiv:1205.3005)."}, "notes": ["The bands, and so the gap, were made self-consistent with spin–orbit coupling, with no atom moved.", "The crystal has an inversion, which with time reversal keeps every level twofold, so no band's spins are split.", "Coordinates of k are in the reciprocal axes of the conventional cell.", "The remaining notes are on the crystal's structure and ground state.", "Few compounds of Pa have been made, so a missing competing phase is likelier than usual.", "Where empty 5f levels set the gap, that in r²SCAN can be far narrower than a hybrid functional's, and we haven't tested it against measurement.", "With spin–orbit coupling a gap in r²SCAN is usually too narrow, so it needn't be nearer the real one than the gap without."], "structure": {"cell": {"a": 7.257, "b": 9.788, "c": 7.955, "beta": 113.18}, "sites": [["Ba", "4e", 0, 0.3387, 0.25], ["Al", "4e", 0, 0.6868, 0.25], ["Pa", "4a", 0, 0, 0], ["O", "4e", 0, 0.0758, 0.25], ["O", "8f", 0.092, 0.2062, 0.6174], ["O", "8f", 0.1879, 0.427, 0.8966]], "relaxed_in": "r²SCAN", "starting_structure": "a calculated one from the Alexandria database"}, "values": {"r²SCAN_gap_without_the_coupling_eV": 3.72, "r²SCAN_gap_with_the_coupling_eV": 3.46, "valence_top_at": "Γ", "conduction_bottom_at": "zone-boundary point k = (0.5, 0.5, 0)", "valence_spin_splitting_meV": 0, "valence_spin_splitting_coefficient_α_eV_Å": 0, "conduction_spin_splitting_meV": 0, "conduction_spin_splitting_coefficient_α_eV_Å": 0}, "ground_state": {"method": "r²SCAN", "program": "dft", "energy_above_hull_meV_per_atom": 63, "magnetic_order": "none"}, "notes_on_the_results": {"notes": ["Without the coupling, neither edge is a threefold level that lies clear of the other bands, so no split-off energy is given."]}, "run_times": {"this_property": ["r²SCAN+SOC single point with band energies (16 atoms, 45 k-points, with a search for the band edges over many further k-points): 57 s on 16 vCPUs (Intel Xeon)."]}}